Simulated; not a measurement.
{"formula": "Sc3Te2S2", "space_group": "C2/m", "property": "Raman spectrum", "method": {"name": "harmonic modes at Γ, from force constants by perturbation theory in r²SCAN", "program": "The DFT code, with our own scripts for the modes and their symmetries", "known_error": "In our tests on 8 metals, half of 23 measured Raman lines were met within 2.1%, but three were 13 to 15% off."}, "notes": ["Only a few kinds of bond are examined in naming a mode's motion, so it may also stretch others.", "The lines' areas aren't calculated.", "The k-points can move a metal's low modes far: in our tests a denser mesh raised one by half in one metal, and made a large imaginary one real in another.", "The values leave out spin–orbit coupling."], "caution": "Some of these results are doubtful; see the notes after them.", "structure": {"cell": {"a": 12.668, "b": 3.81, "c": 6.984, "beta": 98.27}, "sites": [["Sc", "2a", 0, 0, 0], ["Sc", "4i", 0.2413, 0, 0.7691], ["Te", "4i", 0.1199, 0, 0.3792], ["S", "4i", 0.3714, 0, 0.0984]], "relaxed_in": "r²SCAN", "starting_structure": "a calculated one from the Alexandria database"}, "values": {"lines_allowed_by_symmetry": 9, "strongest_line_cm-1": null, "strongest_line_percent_of_area": null, "strongest_line_efficiency_1e-9_per_cm_per_sr": null, "total_efficiency_1e-9_per_cm_per_sr": null, "lines": [{"frequency_cm-1": 73, "symmetry": "Bg", "kinetic_energy_and_motion": "Te 90%"}, {"frequency_cm-1": 98, "symmetry": "Ag", "kinetic_energy_and_motion": "Te 81%, Sc 18%"}, {"frequency_cm-1": 137, "symmetry": "Ag", "kinetic_energy_and_motion": "Te 82%, Sc 15%"}, {"frequency_cm-1": 159, "symmetry": "Ag", "kinetic_energy_and_motion": "Sc 52%, S 26%, Te 22%"}, {"frequency_cm-1": 176, "symmetry": "Bg", "kinetic_energy_and_motion": "Sc 77%"}, {"frequency_cm-1": 233, "symmetry": "Ag", "kinetic_energy_and_motion": "S 53%, Sc 38%"}, {"frequency_cm-1": 243, "symmetry": "Ag", "kinetic_energy_and_motion": "Sc 61%, S 34%"}, {"frequency_cm-1": 262, "symmetry": "Bg", "kinetic_energy_and_motion": "S 86%; stretches Sc–S"}, {"frequency_cm-1": 299, "symmetry": "Ag", "kinetic_energy_and_motion": "S 83%, Sc 16%; stretches Sc–S"}], "optical_modes_by_where_symmetry_allows_them": {"Raman": "6Ag + 3Bg", "infrared": "3Au + 6Bu"}}, "ground_state": {"method": "r²SCAN", "program": "dft", "energy_above_hull_meV_per_atom": 51, "magnetic_order": "none"}, "notes_on_the_results": {"notes": ["In r²SCAN the crystal has no gap, so any laser would be in resonance.", "A separate calculation of its harmonic spectrum, by frozen waves, found no imaginary mode at its own wavevectors."]}, "run_times": {"this_property": ["r²SCAN DFPT Γ-point phonons with their ground state (7 atoms, 600 k-points): 8.2 min on 16 vCPUs (AMD EPYC)."]}}